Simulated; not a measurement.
{"formula": "Zr3Au2Al7", "space_group": "R-3m", "property": "orbital make-up of the electronic states", "method": {"name": "r²SCAN, with Löwdin's projections of the states", "program": "our DFT code", "known_error": "In our tests on 61 crystals, our DFT code and VASP agreed within 0.05 eV on a centre and 1 point on a share nine times in ten, but another choice of orbitals often changes a share by 10 to 60% of itself, and typically moves a centre by 0.1 eV, or by 0.3 for an early metal's d and 0.7 for a metal's p."}, "notes": ["Our DFT code projects the states on free atoms' orbitals, made orthogonal by Löwdin's method, and our own script averages over energy, so counts and shares are approximate.", "A shell's centre is the mean energy of the middle 80% of its filled states, over all its element's atoms, and its marks are the means around their 10% and 90% points. Its count includes its share of the bonds, so a formally empty shell has one too.", "Energies are from the Fermi level, and states are counted down to −12 eV, or −17 for Zr 4d and Al 3p. A shell may have gaps between its marks, so its centre is a mean and needn't be a level. Weight in a distant band can pull a mark far out, and the centre too.", "Densities of states are of both spins, and are converged to about 5%, except beside narrow peaks and in dips. Those at the Fermi level are averaged over about 0.1 eV, so beside a steep edge they take in its tail.", "The rest of the states lies in shells that aren't named, such as most elements' outer s, or in no orbital, as between the atoms. Most metals' empty p shells aren't projected on, so their neighbours' counts and shares take in part of that weight.", "These states are calculated without spin–orbit coupling, which would split Au 5d."], "values": {"filled_shells": {"Zr 4d": {"electrons_per_atom": 3.2, "centre_eV": -2.2, "lower_mark_eV": -5.7, "upper_mark_eV": -0.6}, "Au 5d": {"electrons_per_atom": 9.6, "centre_eV": -6.54, "lower_mark_eV": -7.8, "upper_mark_eV": -4.6}, "Al 3p": {"electrons_per_atom": 2.4, "centre_eV": -4.32, "lower_mark_eV": -8.7, "upper_mark_eV": -1.5}}, "states_at_the_fermi_level_per_eV_per_atom": 0.31, "mean_states_per_eV_per_atom_in_ranges_from_the_fermi_level": {"−1.5 to 0 eV": 0.33, "−0.3 to 0 eV": 0.24, "0 to 0.3 eV": 0.49, "0 to 1.5 eV": 0.65}, "shares_at_the_fermi_level_percent": {"Zr 4d": 61, "Al 3p": 17, "Au 5d": 4, "the rest": 18}, "states_at_the_fermi_level_per_eV_per_atom_of_its_element": {"Zr 4d": 0.75, "Au 5d": 0.067, "Al 3p": 0.092}}, "structure": {"cell": {"a": 5.351, "c": 25.277}, "sites": [["Zr", "3a", 0, 0, 0], ["Zr", "6c", 0, 0, 0.1429], ["Au", "6c", 0, 0, 0.3345], ["Al", "3b", 0, 0, 0.5], ["Al", "18h", 0.1634, 0.8366, 0.2484]], "relaxed_in": "r²SCAN", "starting_structure": "a calculated one from the Alexandria database"}, "ground_state": {"method": "r²SCAN", "program": "our DFT code", "energy_above_hull_meV_per_atom": 81, "magnetic_order": "none"}, "notes_on_the_results": {"notes": ["Within 1.5 eV of the Fermi level the density of states, per eV and atom and averaged over about 0.1 eV, is highest (0.85) at +0.75 eV. Within 1.5 eV of the Fermi level it is lowest (0.14) at −0.35 eV."]}, "run_times": {"this_property": ["Our DFT code, r²SCAN single point with density of states (12 atoms, 8×8×8 k-mesh, 15×15×15 k-mesh for the density of states): 42 s on 16 vCPUs (Intel Xeon)."]}}